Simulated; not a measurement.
{"formula": "Rb2PtSeS", "space_group": "Imm2", "property": "refractive index and optical absorption", "method": {"name": "r²SCAN+rVV10 by independent particles, moved to HSE06's gap, without excitons, local fields, phonons or spin–orbit coupling", "program": "dft", "known_error": "In our tests on 54 crystals with direct gaps over 1.2 eV, it missed the refractive index measured below the gap by 3% on average, while Abbe numbers were about a quarter too high, and absorption near the edge was often only half the measured."}, "notes": ["If p, d or f levels of Pt form a band edge, spin–orbit coupling mixes them, which can brighten a weak or forbidden transition, though not one that parity forbids, and can shrink the spread between polarisations.", "The onsets share the error of HSE06's gap. In our tests on nine compounds of Pd, Pt or Ir without moments, none an oxide, fluoride or chloride, HSE06 missed the measured gap by 0.3 eV on average, either way.", "Coordinates of k are in the reciprocal axes of the conventional cell.", "The remaining notes are on the crystal's structure and ground state.", "The gap in r²SCAN+rVV10 is typically 20 to 30% too narrow, by our tests."], "caution": "Some of these results are doubtful; see the notes after them.", "structure": {"cell": {"a": 3.703, "b": 9.926, "c": 7.409}, "sites": [["Rb", "4d", 0, 0.1936, 0], ["Pt", "2a", 0, 0, 0.4792], ["Se", "2b", 0, 0.5, 0.2019], ["S", "2b", 0, 0.5, 0.7761]], "relaxed_in": "r²SCAN+rVV10", "starting_structure": "a calculated one from the Open Quantum Materials Database"}, "values": {"refractive_index_at_long_wavelengths": 2.3, "electronic_permittivity": 5.29, "refractive_index_at_589_nm": 2.46, "refractive_index_at_589_nm_by_polarisation": {"along a": 2.82, "along b": 2.06, "along c": 2.42}, "birefringence_at_long_wavelengths": 0.59, "birefringence_at_589_nm": 0.762, "abbe_number": null, "onset_of_direct_absorption_at_1_per_μm_eV": 2.92, "onset_above_band_gap_eV": 0.7, "onset_of_direct_absorption_at_10_per_μm_eV": 3.32, "direct_absorption_at_589_nm_per_μm": 0, "efficiency_of_an_ideal_solar_cell_0.5_μm_thick_by_direct_absorption_percent": 3.7}, "ground_state": {"method": "r²SCAN+rVV10", "program": "dft", "energy_above_hull_meV_per_atom": 6, "magnetic_order": "none"}, "notes_on_the_results": {"notes": ["Every transition is moved up by 0.86 eV, which makes the least direct gap 2.89 eV, as in HSE06. The band gap in HSE06 is 2.23 eV, and without phonons nothing is absorbed between the two.", "The transition across r²SCAN+rVV10's least direct gap, at the zone-boundary point k = (0.5, 0.5, 0.5), is weak: its Kane energy 2|p|²/m is 0.03 eV, as a mean over polarisations (0.10 along a, 0.00 along b and 0.00 along c). The first transition at that point whose mean Kane energy is 1 eV or more lies 1.31 eV higher.", "Some polarisation reaches 1 per μm at 2.90 eV, and at 3.06 eV all of them do, a spread of 0.16 eV. By axis, it is first reached at 2.96 eV along a, 3.06 eV along b and 2.90 eV along c. In between, the strongest absorption falls back to 2.0 per μm, at 3.06 eV.", "Up to 10 eV, the mean ε₂, smoothed by 0.1 eV, has peaks of 9.6 at 4.2 eV, 4.5 at 5.2 eV, 7.1 at 6.6 eV and 3.3 at 9.5 eV.", "The mean index rises by 0.1478 from 656 to 486 nm, for an Abbe number of 9.9, which doesn't count, since with phonons the crystal would absorb some of that light across its indirect gap.", "Sunlight (AM1.5G) offers 10.2 mA/cm² above the band gap of 2.23 eV, of which a film 500 nm thick on a mirror, with no reflection at its front, absorbs 2.1 by direct transitions. With only the radiative loss of a perfect absorber with that gap, a film's efficiency would be 3.7%. With so indirect a gap a real film also absorbs with a phonon's help, as silicon does, and could be far more efficient.", "Spin–orbit coupling, which is left out, narrows the least direct gap by 0.10 eV, and may move the onsets by as much."]}, "run_times": {"this_property": ["HSE06 single point with band energies (5 atoms, 135 k-points, bands at 9 k-points): 36 s on 16 vCPUs (Intel Xeon).", "r²SCAN+rVV10 single point with independent-particle optics (5 atoms, 135 k-points, 60 bands, k·p interpolation between the k-points): 55 s on 4 vCPUs (Intel Xeon).", "r²SCAN+rVV10 single point with independent-particle optics (5 atoms, 135 k-points, 1 k-point for the optics, 15 empty bands): 28 s on 4 vCPUs (Intel Xeon).", "Together these used 15 vCPU-minutes."]}}